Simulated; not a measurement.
{"formula": "Na4VO4", "space_group": "P-1", "property": "effective masses", "method": {"name": "r²SCAN+U without spin–orbit coupling or phonons, as the bare bands' conductivity masses, averaged over each edge's carriers at 300 K", "program": "The DFT code and BoltzTraP2 26.3.1"}, "notes": ["A carrier's mass is the harmonic mean over directions.", "The distance to the next band is the least at one k-point, among the states within 0.1 eV of the edge.", "The moments are held in their order, which a real crystal may have lost at 300 K. Another order, even of nearly the same energy, can halve or double a heavy mass.", "Values are capped at 50 mₑ. A heavier mass is only rough, and the interpolation's noise can make it far too light.", "These masses can depend strongly on the U, and with the same U two codes differed by a quarter in one of our tests. Real carriers in such a crystal may hop as small polarons, which are left out.", "The remaining notes are on the crystal's structure and ground state.", "r²SCAN+U can choose the wrong magnetic order, or give one to a crystal that really has none.", "A U can give moments to a compound with one d electron that really has none, as it does the metal SrVO₃, and VO₂, whose ions really pair."], "caution": "Some of these results are doubtful; see the notes after them.", "values": {"electron_mass_mₑ": 0.81, "electron_masses_by_direction_mₑ": {"at 17° from the normal to the ac plane": 0.69, "at 16° from [101]": 0.83, "at 22° from [10−1]": 0.98}, "electron_density_of_states_mass_mₑ": 0.76, "effective_density_of_conduction_states_at_300_K_per_cm3": 1.6e+19, "distance_to_the_next_conduction_band_of_its_spin_eV": 0.08, "hole_mass_mₑ": 30, "hole_masses_by_direction_mₑ": {"at 23° from [1−1−1]": 17, "at 23° from [11−1]": 26, "at 13° from [101]": "over 50"}, "hole_density_of_states_mass_mₑ": 17, "effective_density_of_valence_states_at_300_K_per_cm3": 1.7e+21, "distance_to_the_next_valence_band_of_its_spin_eV": 0.0}, "structure": {"cell": {"a": 5.71, "b": 5.723, "c": 8.521, "alpha": 86.15, "beta": 70.88, "gamma": 68.69}, "sites": [["Na", "2i", 0.0441, 0.2319, 0.4344], ["Na", "2i", 0.2139, 0.7612, 0.1797], ["Na", "2i", 0.226, 0.254, 0.0146], ["Na", "2i", 0.4478, 0.264, 0.6048], ["V", "2i", 0.4016, 0.7823, 0.7562], ["O", "2i", 0.1957, 0.9815, 0.642], ["O", "2i", 0.2219, 0.641, 0.9202], ["O", "2i", 0.3211, 0.4734, 0.376], ["O", "2i", 0.4365, 0.0239, 0.1995]], "relaxed_in": "r²SCAN+U (U = 1 eV on V)", "starting_structure": "a calculated one from the Materials Project"}, "ground_state": {"method": "r²SCAN+U", "program": "dft", "energy_above_hull_meV_per_atom": 0, "magnetic_order": "antiferromagnetic"}, "notes_on_the_results": {"notes": ["Holes: 16.6 mₑ at 23° from [1−1−1], 26.4 at 23° from [11−1] and 370 at 13° from [101], with a harmonic mean of 29.7. Their density-of-states mass, with all bands and valleys, is 16.5 mₑ. At the edge's own wavevector, the next band of its spin lies 0.05 eV lower. Among the states within 0.1 eV of the edge, that vertical distance falls to zero.", "The gap of these bands, 0.96 eV, is well under HSE06's, 2.20, but HSE06 can overstate the gaps of such compounds, so either may be the nearer.", "The magnetic cell is twice as large as the crystal's primitive cell. That folds the bands, so the next band can be the same one, brought from another wavevector."], "on_the_method": {"known_error": "We have no test on magnets or on bands as narrow as its holes', whose masses depend strongly on the functional and the U, and whose real carriers often hop as small polarons."}}, "run_times": {"this_property": ["r²SCAN+U single point with band energies, 5 runs (36 atoms, 84 k-points, spin-polarised): from 70 s (bands at 71 k-points) to 4.2 min (bands at 320 k-points) on 16 vCPUs, summing to 11 min.", "BoltzTraP2, band interpolation and Boltzmann transport (36 atoms, 10 bands, 509 irreducible k-points): 10 s on 4 vCPUs (AMD EPYC).", "Together these used 3.0 vCPU-hours."]}}